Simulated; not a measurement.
{"formula": "C6H6N4O3Pb", "space_group": "P-1", "property": "Seebeck coefficient against doping and temperature", "of": {"carriers": "holes"}, "method": {"name": "Boltzmann equation at a constant relaxation time, on HSE06's bands with spin–orbit coupling, as our own script fitted them to its levels and r²SCAN's", "program": "The DFT code and BoltzTraP2 26.3.1", "known_error": "In our only tests with gaps over 1 eV in r²SCAN, on three oxides and TiCoSb, whose gaps reach 2.2 eV, it fell short of all 14 measured coefficients, typically by a third. Our checks add no k-points between the lines that a note describes, so a value can occasionally be off by several times what they show, above all where many bands cross near an edge, as in a supercell."}, "notes": ["Each mass is that of one parabolic band with as many holes and the same conductivity or Seebeck coefficient.", "The values without an axis are for grains of all orientations side by side. In so low a symmetry the axes are the conductivity's principal ones, which are found anew at each doping and temperature.", "While one sign of carrier conducts, the coefficient depends on how the relaxation time changes with energy, and not on its length. The second set of values has scattering in proportion to the density of states, which in doped crystals missed measurements by more, nearly always falling short, and sometimes had the wrong sign.", "The highest power factor is sought among the dopings of 10¹⁷ to 10²¹ per cm³ that give the coefficient the carriers' own sign, and leave the Fermi level within 0.5 eV of the gap.", "Doping only moves the Fermi level in the static crystal's bands, which is crude at 10²¹ per cm³. Phonon drag and polarons are left out, and whether the crystal can be so doped or so heated isn't calculated.", "The remaining notes are on the crystal's structure and ground state.", "r²SCAN makes azides too stable beside N₂. So an azide can seem stable though the real one would release energy by giving off N₂.", "The gap in r²SCAN+rVV10 is typically 20 to 30% too narrow, by our tests."], "values": {"net_doping_per_cm3": [1e+18, 1e+19, 1e+20, 1e+21], "seebeck_coefficient_microvolt_per_K": {"300 K": [708, 510, 312, 118], "600 K": [751, 552, 354, 151], "900 K": [776, 577, 378, 177]}, "seebeck_coefficient_with_scattering_by_density_of_states_microvolt_per_K": {"300 K": [683, 485, 290, 120], "600 K": [756, 558, 360, 166], "900 K": [793, 594, 396, 200]}, "seebeck_coefficient_by_axis_microvolt_per_K": {"best conducting": {"300 K": [725, 527, 328, 128], "600 K": [749, 551, 351, 142], "900 K": [760, 561, 362, 155]}, "second": {"300 K": [676, 478, 280, 86], "600 K": [743, 544, 346, 154], "900 K": [793, 595, 397, 208]}, "third": {"300 K": [695, 496, 299, 113], "600 K": [778, 580, 383, 195], "900 K": [820, 622, 423, 223]}}, "conductivity_over_relaxation_time_1e18_per_ohm_m_s": {"300 K": [0.006, 0.059, 0.58, 5.0], "600 K": [0.0043, 0.043, 0.43, 3.8], "900 K": [0.0035, 0.035, 0.34, 3.1]}, "conductivity_over_relaxation_time_by_axis_1e18_per_ohm_m_s": {"best conducting": {"300 K": [0.011, 0.11, 1.1, 10], "600 K": [0.0086, 0.086, 0.85, 7.7], "900 K": [0.0067, 0.067, 0.66, 5.8]}, "second": {"300 K": [0.0049, 0.048, 0.47, 3.2], "600 K": [0.0029, 0.029, 0.29, 2.4], "900 K": [0.0024, 0.024, 0.24, 2.2]}, "third": {"300 K": [0.0019, 0.019, 0.19, 1.4], "600 K": [0.0014, 0.014, 0.14, 1.3], "900 K": [0.0014, 0.014, 0.14, 1.3]}}, "fermi_level_below_the_valence_band_top_eV": {"300 K": [-0.16, -0.1, -0.04, 0.04], "600 K": [-0.36, -0.24, -0.12, 0.01], "900 K": [-0.58, -0.4, -0.22, -0.02]}, "conductivity_mass_in_electron_masses": {"300 K": [4.7, 4.7, 4.8, 5.6], "600 K": [6.5, 6.5, 6.6, 7.4], "900 K": [8.1, 8.1, 8.2, 9.0]}, "seebeck_mass_in_electron_masses": {"300 K": [5.3, 5.3, 5.2, 4.4], "600 K": [3.7, 3.7, 3.6, 3.1], "900 K": [3.0, 3.0, 2.9, 2.6]}, "highest_power_factor_over_relaxation_time_1e10_W_per_m_K2_s": {"300 K": 8.5, "600 K": 9.3, "900 K": 9.9}, "doping_at_that_power_factor_per_cm3": {"300 K": 5e+20, "600 K": 6e+20, "900 K": 8e+20}, "seebeck_coefficient_at_that_power_factor_microvolt_per_K": {"300 K": 183, "600 K": 196, "900 K": 194}, "gap_of_these_bands_eV": 3.57}, "structure": {"cell": {"a": 6.864, "b": 7.92, "c": 8.559, "alpha": 87.19, "beta": 70.17, "gamma": 69.75}, "sites": [["Pb", "2i", 0.0627, 0.4114, 0.2236], ["C", "2i", 0.1636, 0.9075, 0.6363], ["C", "2i", 0.1626, 0.2216, 0.6051], ["C", "2i", 0.2291, 0.0339, 0.5339], ["C", "2i", 0.3257, 0.6893, 0.4183], ["C", "2i", 0.3478, 0.9822, 0.3655], ["C", "2i", 0.3972, 0.807, 0.3069], ["O", "2i", 0.0701, 0.2532, 0.7622], ["O", "2i", 0.1926, 0.343, 0.51], ["O", "2i", 0.2069, 0.1053, 0.017], ["N", "2i", 0.2088, 0.7389, 0.58], ["N", "2i", 0.21, 0.5351, 0.9174], ["N", "2i", 0.3157, 0.6284, 0.9093], ["N", "2i", 0.4226, 0.7165, 0.9025], ["H", "2i", 0.0662, 0.9442, 0.7672], ["H", "2i", 0.1612, 0.1453, 0.9207], ["H", "2i", 0.2842, 0.9754, -0.0049], ["H", "2i", 0.3615, 0.5504, 0.379], ["H", "2i", 0.4036, 0.0774, 0.283], ["H", "2i", 0.4917, 0.7609, 0.1775]], "relaxed_in": "r²SCAN+rVV10", "starting_structure": "a measured one from the Crystallography Open Database"}, "ground_state": {"method": "r²SCAN+rVV10", "program": "dft", "energy_above_hull_meV_per_atom": 235, "magnetic_order": "none"}, "notes_on_the_results": {"notes": ["The bands are r²SCAN's, corrected by a fit to HSE06's own levels at 37 k-points. Near the edges the fit misses a point that is left out of it by about 4 meV, on average.", "The bands have a gap of 3.57 eV.", "Within 0.3 eV of their top, the valence bands have maxima at the zone-boundary point k = (0, 0.5, 0) (one valley) and at the zone-boundary point k = (0, 0.5, 0) (one valley, 0.17 eV lower). Here k is in the reciprocal axes of the conventional cell. Valleys with a barrier of under 15 meV between them count as one. Where two bands cross, the interpolation can make the crossing look like a valley.", "The sums count the calculated bands' states within 1.2 eV of the band edges, with BoltzTraP2's limit on the Fermi function's argument (fd._FD_XMAX) set to 60. For the second set, our script finds the mean squared velocity at each energy in bins of 0.005 meV, on up to eight randomly shifted k-meshes.", "BoltzTraP2 interpolated the bands from 370 k-points that symmetry leaves distinct, and misses further points near the edges by about 1 meV. The crystal's lattice planes lie up to 8.0 Å apart, so each k-point near a band edge was put on a line of 16 across the zone, at right angles to those planes. As a check, the sums were repeated with lines of half as many, and with a Fourier series that is smoother from one line to the next, each time with other random shifts. That changes the given tables of Seebeck coefficients and conductivities by 1% or less, with a coefficient's size taken as at least 86 μV/K and at most 500."]}, "run_times": {"this_property": ["r²SCAN single point, 2 runs (40 atoms): 8 s (36 k-points) and 19 s (120 k-points) on 16 vCPUs (AMD EPYC).", "r²SCAN single point with band energies, 3 runs (40 atoms, 36 k-points): from 12 s (bands at 30 k-points) to 21 s (bands at 67 k-points) on 16 vCPUs (AMD EPYC), summing to 54 s.", "r²SCAN+SOC single point with band energies, 4 runs (40 atoms, 36 k-points): from 54 s (bands at 7 k-points) to 1.9 min (bands at 61 k-points) on 16 vCPUs (Intel Xeon), summing to 5.8 min.", "Gaussian-process model of a hybrid's correction to the bands, 3 runs: 1 to 2 s each on 4 vCPUs (Intel Xeon), summing to 4 s.", "HSE06+SOC single point with band energies, 3 runs (40 atoms, 12 k-points, light settings): from 1.9 min to 3.1 min (both of those: bands at 9 k-points) on 32 vCPUs (Intel Xeon), summing to 7.9 min.", "r²SCAN+SOC single point with band energies, 4 runs (40 atoms, 36 k-points): from 76 s (bands at 74 k-points) to 4.8 min (bands at 73 k-points) on 16 vCPUs (Intel Xeon), summing to 12 min.", "BoltzTraP2, band interpolation and Boltzmann transport, 3 runs (40 atoms, 11 bands): from 18 s (186 irreducible k-points) to 25 s (370 irreducible k-points) on 4 vCPUs (AMD EPYC), summing to 62 s.", "BoltzTraP2, band interpolation and search for valleys (40 atoms, 11 bands, 81 irreducible k-points): 4 s on 4 vCPUs (AMD EPYC).", "Together these used 9.4 vCPU-hours."]}}